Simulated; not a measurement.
{"material": "amorphous Ti₆₄Si₃₆ oxide", "nominal_atomic_percent": {"O": 66.67, "Si": 12.0, "Ti": 21.33}, "how_its_cells_were_made": "The learned potential PET-MAD-S 1.6 cooled 6 melts of about 100 atoms (starting temperature 3400 to 3900 K) at 76 to 87 K/ps, with its pressure corrected to DFT's, to 45% of their starting temperature, and then to 300 K in a few ps. VASP, in r²SCAN+rVV10 without spin, then relaxed each glass's atoms and volume at 0 K. Springs kept the hot anions from pairing. So fast a quench leaves more disorder than a real glass has, and the composition may really crystallise or unmix.", "cell": "Number 5 of 6. One cell's values scatter about the glass's.", "atoms_in_the_cell": {"O": 66, "Si": 12, "Ti": 21}, "structure": {"method": "A learned potential's quench, last relaxed in r²SCAN+rVV10 by our DFT code.", "cubic_cell_side_angstrom": 10.715, "positions_angstrom": {"O": [[4.55, 3.75, 4.16], [3.97, 0.4, 1.42], [4.35, 8.72, 0.37], [2.47, 6.89, 0.15], [1.43, 4.31, 7.97], [6.83, 7.4, 3.93], [8.68, 10.12, 0.04], [9.81, 1.78, 0.32], [2.77, 10.37, 9.91], [0.31, 6.44, 7.7], [7.09, 8.81, 8.68], [7.12, 8.31, 0.84], [5.63, 2.36, 1.86], [0.31, 6.99, 1.53], [5.03, 4.96, 6.71], [8.28, 9.88, 2.65], [1.53, 2.3, 1.02], [8.94, 0.98, 8.68], [1.53, 8.58, 8.36], [3.31, 6.15, 8.6], [6.69, 2.36, 9.68], [1.78, 2.6, 3.48], [4.56, 8.25, 8.18], [1.98, 9.19, 1.39], [6.47, 6.89, 6.74], [3.12, 1.53, 6.18], [4.81, 10.14, 6.21], [0.78, 8.1, 5.75], [9.2, 0.02, 4.94], [8.96, 7.11, 5.76], [9.73, 8.84, 7.57], [8.45, 6.69, 8.58], [9.27, 3.47, 8.99], [10.57, 0.59, 2.76], [9.9, 2.99, 4.03], [7.54, 4.46, 7.56], [10.33, 3.98, 1.51], [2.62, 9.68, 4.91], [2.61, 6.43, 6.17], [8.25, 5.95, 0.37], [5.67, 6.46, 10.02], [8.92, 6.06, 3.11], [0.94, 2.19, 9.11], [4.35, 7.65, 5.29], [7.17, 9.37, 6.06], [5.28, 0.13, 9.37], [7.19, 5.0, 4.97], [3.99, 1.0, 4.08], [0.15, 2.02, 6.33], [6.46, 5.22, 2.45], [9.98, 4.44, 6.38], [6.47, 0.19, 1.18], [0.22, 10.33, 9.79], [0.63, 5.84, 4.53], [1.93, 4.25, 10.42], [10.49, 5.32, 9.95], [1.7, 0.31, 7.61], [10.37, 8.74, 3.55], [3.56, 4.17, 1.62], [2.13, 3.71, 5.83], [3.93, 2.47, 10.36], [8.33, 2.35, 6.18], [6.73, 0.89, 7.34], [5.33, 9.54, 3.4], [2.48, 7.3, 3.03], [6.65, 1.02, 4.19]], "Si": [[1.83, 7.57, 1.53], [3.59, 0.13, 5.44], [9.65, 10.19, 3.48], [0.4, 8.06, 7.33], [7.35, 5.9, 3.61], [9.75, 2.97, 5.63], [2.81, 3.19, 0.57], [9.63, 0.49, 10.07], [6.62, 5.25, 6.47], [3.25, 9.9, 0.67], [7.64, 9.79, 1.19], [1.54, 10.14, 8.93]], "Ti": [[5.87, 8.6, 4.83], [10.06, 7.13, 4.38], [1.57, 2.16, 7.36], [4.32, 6.65, 7.02], [4.15, 7.42, 9.86], [7.79, 2.29, 8.23], [9.79, 5.68, 1.23], [0.23, 2.36, 2.56], [5.4, 0.55, 2.82], [3.13, 2.73, 4.61], [1.62, 5.6, 9.23], [5.14, 3.96, 2.49], [5.79, 9.97, 7.95], [9.37, 5.1, 8.18], [2.47, 7.86, 4.78], [1.18, 5.2, 6.16], [8.1, 8.08, 7.21], [7.31, 7.19, 10.14], [7.62, 0.63, 5.61], [0.09, 3.21, 10.31], [5.44, 1.47, 10.67]]}}, "density": {"method": "The volume that VASP's r²SCAN+rVV10 gave after the learned potential's quench.", "known_error": "It was 4% from the measured density (root mean square) in 45 oxide glasses and dense films.", "g_per_cm3": 3.24}, "thermal_conductivity": {"method": "Calculated by the harmonic theory of Allen and Feldman, in r²SCAN+rVV10 without spin, by our plane-wave PAW DFT code. That relaxed the cell's atoms again at its volume, to 0.003 eV/Å, and found its force constants by perturbation theory, at 500 eV and Γ. They were interpolated to 4×4×4 wavevectors, with the long-ranged forces of the Born charges. A mode's diffusivity sums its couplings to the others by the heat flux, and we gave that sum's delta function a Gaussian's standard deviation of 1.3 meV, which is four spacings of the lower half of the modes. The modes have Bose–Einstein statistics, and the structure is frozen at every temperature. Anharmonicity, the long free paths of sound waves, any electrons' heat and a film's interfaces are left out.", "known_error": "It usually reads low, and it failed its check on films. For about 55 bulk oxide glasses at room temperature, it gave a median 0.8 of the measured value, and 0.65 to 1.1 for eight in ten. About a quarter of those were measured as diffusivities, which we multiplied by our own heat capacities. For 19 oxide and nitride films the median was 0.8 too, but that range was 0.5 to 1.6, and it predicted the changes between one laboratory's films no better than assuming none. In–Zn and In–Ga–Zn oxides read 0.45 to 0.75, and no oxide of Hf or Zr could be checked. Other temperatures are nearly unchecked, and the cold values can be much lower still, as Si₃N₄'s was at 100 K.", "at_300_k_w_per_m_k": 0.988, "along_x_y_and_z_at_300_k_w_per_m_k": [1.04, 0.92, 1.01], "by_temperature_w_per_m_k": {"100 K": 0.455, "150 K": 0.657, "200 K": 0.802, "250 K": 0.909, "300 K": 0.988, "400 K": 1.09, "500 K": 1.16, "600 K": 1.2}}, "dielectric_response": {"method": "Perturbation theory in r²SCAN+rVV10 by our DFT code, on a shifted 2×2×2 mesh, with the ions' part from the harmonic modes at Γ. One soft mode can dominate that part in a cell.", "known_error": "These weren't themselves checked against measurements. In 356 oxide cells both constants were a median 2% above those of a method in VASP, whose static constant erred by about 25% against measured oxides. That one was 1.6 to 1.8 times too high for five of nine films with much La or Zr, and only 0.4 to 0.6 of the four highest measured constants, those of Nb₂O₅, SrTa₂O₆, LaLuO₃ and a bismuth borate.", "electronic_dielectric_constant": 4.03, "static_dielectric_constant": 15.8, "mean_born_charges_e": {"O": -2.24, "Si": 3.83, "Ti": 4.86}}, "run_times": ["r²SCAN+rVV10 relaxation, perturbation theory with a field and Allen–Feldman sums in our DFT code (99 atoms): 501 s on 16 vCPUs (AMD EPYC)."]}